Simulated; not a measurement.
{"formula": "Ti6Zn5Ga", "space_group": "Cmmm", "property": "magnetic moments under pressure", "method": {"name": "r²SCAN, from cells of slightly less and more volume with the shape and atoms relaxed, at 0 K", "program": "dft", "known_error": "In our tests of r²SCAN on three strongly magnetic metals, the net moment's fall with pressure was within 12% of the measured one in two of them, but three times too small in YFe₂, and in 29 crystals whose d ln m/d ln V was 1 or more, another meta-GGA found no magnetic order in half, and typically differed by a factor of two in the rest."}, "caution": "Some of these results are doubtful; see the notes after them.", "structure": {"cell": {"a": 4.405, "b": 13.222, "c": 6.292}, "sites": [["Ti", "4k", 0, 0, 0.2495], ["Ti", "8n", 0, 0.3332, 0.248], ["Zn", "2b", 0.5, 0, 0], ["Zn", "4i", 0, 0.1663, 0], ["Zn", "4j", 0, 0.1699, 0.5], ["Ga", "2c", 0.5, 0, 0.5]], "relaxed_in": "r²SCAN", "starting_structure": "a calculated one from the Alexandria database"}, "values": {"log_moment_slope_with_log_volume": null, "hydrostatic_bulk_modulus_GPa": 124}, "ground_state": {"method": "r²SCAN", "program": "dft", "energy_above_hull_meV_per_atom": 51, "magnetic_order": "ferromagnetic", "kind_of_order_is_decided_in_this_method": false}, "notes_on_the_results": {"notes": ["With 2% less and more volume (steps of 0.02 in ln V), and the shape and atoms relaxed, in the same magnetic order, the pressure changes by +2.59 and −2.36 GPa, which is a bulk modulus of 124 GPa. Each 1% of volume changes a by 0.43%, b by 0.43% and c by 0.15%.", "The moments are too weak for a slope, at 0.049 μB per atom. From the squeezed cell to the stretched one, the integral of the spin density's size is 0.000, 0.049 and 0.086 μB per atom.", "Its elastic constants didn't settle whether the structure is mechanically stable, and these results are for it with its symmetry kept.", "The remaining notes are on the crystal's structure and ground state.", "The magnetic order is undecided, since the lowest states are too close to rank with confidence. DFT often gives a metal weak moments that the real one lacks, so this one's may not be real."]}, "run_times": {"this_property": ["r²SCAN relaxation in a fixed cell, 10 runs (12 atoms, 480 k-points, spin-polarised): from 36 s to 56 s (both of those: 3 steps) on 16 vCPUs (AMD EPYC), summing to 7.5 min."]}}